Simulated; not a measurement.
{"title": "CH₃* → CH₃(g), at a surface In atom on otherwise H-covered InN(0001)", "sort": "desorption of a radical", "process": "epitaxy on InN from the vapour, or its doping, pretreatment or contamination", "equation": "CH₃* → CH₃(g)", "surface": "H-covered InN(0001): the face that ends in In. Three top atoms in four bear H, except at the reacting site. The site is two neighbouring top atoms (In and In), of which the first bears CH₃ and the second H. The step takes place at the first of those two atoms. In the equation, * marks a group on the surface.", "series": [{"series": "desorption of a radical, as the crystal changes (reaction: CH₃* → CH₃(g); face: (0001); cover of the other sites: H; other atom's group: H)", "what_changes": "the crystal", "here": "InN, at a surface In atom, with one top atom in four uncovered"}, {"series": "desorption of a radical, as the reaction changes (crystal: InN; face: (0001); cover of the other sites: H; other atom's group: H; at a surface In atom, with one top atom in four uncovered)", "what_changes": "the reaction", "here": "CH₃* → CH₃(g)"}, {"series": "desorption of a radical, as the face changes (reaction: CH₃* → CH₃(g); crystal: InN; cover of the other sites: H; other atom's group: H)", "what_changes": "the face", "here": "(0001), at a surface In atom, with one top atom in four uncovered"}], "method": {"slab": "The slab has 8 atomic layers, and was built at the bulk's r²SCAN+rVV10 lattice constants. Its lowest two layers are held, as is the underside's ending of H on three dangling bonds in four and BF₃ on the fourth. The top's reconstruction and cover were chosen, and weren't tested against others. For this record DFT relaxed all but the 45 held atoms of the slab's 129 (In₄₈B₃CH₂₀N₄₈F₉), in a periodic cell of 12.25 by 12.25 Å at 120° (1.30 nm²) that is 27.5 Å high.", "dft": "Plane-wave PAW DFT in our DFT code, with a cutoff of 570 eV (around which the plane waves fade out), a 2×2 mesh of k-points shifted from Γ by 0.5 and 0.5 of a step, Gaussian smearing of 0.02 eV and a dipole correction. Each gas is one molecule in a box, at the same cutoff. Structures were converged on r²SCAN+rVV10's own forces, to 0.03 eV/Å unless a doubt says otherwise, by our optimiser, in which a learned potential only chooses the next point. Each energy is then a single point with a search for lower electronic states, magnetic ones included. The values in HSE06-D3(BJ), rev-vdW-DF2, RPBE and ωB97M-V are such single points on r²SCAN+rVV10's structures, and not those methods' own minima or saddles. RPBE has no dispersion term, so can put a state that dispersion binds, as it does a large adsorbed molecule, far too high.", "search": "Where a state's sites or forms were searched, that was done with the potential PET-MAD (PET-MAD-S 1.6, learned from r²SCAN without spin), with D3(BJ) added. DFT relaxed the lowest few, and its lowest is given, passing over any that were seen to have split or swapped atoms. A lower form may exist."}, "known_errors": ["Too few measurements were found to check this sort of step. Against the measured barrier to methyl's desorption from GaAs(001), whose face and coverage needn't be ours, r²SCAN+rVV10 was 0.37 eV too low (19% of its size). On the same structures the error was 0.26 eV (13%) in HSE06-D3(BJ), 0.36 eV (18%) in rev-vdW-DF2, 0.74 eV (38%) in RPBE.", "On our structures, mostly of non-metals, VASP's single points repeated 133 of r²SCAN+rVV10's barriers to 0.008 eV on average (1% of their mean size), and 159 reaction energies to 0.012 eV (1%). A finer k-mesh moved such values by under 0.01 eV on average (under 1%), and by 0.17 eV at most.", "Energies are electronic ones, extrapolated to no smearing, with no zero-point, thermal or entropy terms and no spin–orbit coupling. They hold for this slab and coverage, and the slab's size wasn't varied for this case."], "values": [{"quantity": "desorption energy", "definition": "The energy that it takes to break the In–C bond and carry the radical to the gas, with the surface relaxed before and after. No path between the two was calculated.", "eV": {"r²SCAN+rVV10": 2.2, "HSE06-D3(BJ)": 2.4, "rev-vdW-DF2": 2.22, "RPBE": 1.9}, "agreement": "The slab's 3 methods with dispersion agree on the sign, and span 0.20 eV, or 9% of r²SCAN+rVV10's value. RPBE, without dispersion, has the same sign as r²SCAN+rVV10."}], "notes": ["In HSE06-D3(BJ) the total moment of the state “the surface after” doesn't fit the number of electrons, since levels are partly filled over the k-points. A state with a gap may lie lower in that method."], "states": {"about": "All of these are r²SCAN+rVV10's, unless a key names another method. An atom's number is its place in the cell, and a bonded neighbour is any atom within about 1.3 times the sum of the covalent radii, which at a saddle can be a mere contact. Atoms' moments are Hirshfeld's. A slab's gap and edges are those of the whole thin slab at its k-points, surface states and underside included, so they aren't the material's own. Those points omit Γ, so they can overstate even the slab's gap, and serve only to compare states. Where a molecule has no bound empty level, its LUMO is a state of its box. The dipole is the whole cell's, and is positive where its positive end is on top.", "each": [{"state": "the surface before", "formula": "In₄₈B₃CH₂₀N₄₈F₉", "forms_relaxed_by_dft": 2, "bonded_neighbours_Å": {"In6": "C126 2.17, N17 2.19, N16 2.21, N20 2.21", "C126": "H129 1.09, H128 1.09, H127 1.09, In6 2.17"}, "bader_charges_e": {"In6": 1.44, "C126": -0.38}, "gap_eV": {"r²SCAN+rVV10": 1.37, "HSE06-D3(BJ)": 1.99}, "band_edges_from_the_vacuum_eV": {"r²SCAN+rVV10": {"highest_filled": -6.52, "lowest_empty": -5.15}, "HSE06-D3(BJ)": {"highest_filled": -6.97, "lowest_empty": -4.98}}, "dipole_e_Å": 0.85, "positions_Å": "In6 4.06 3.54 17.42; N16 5.13 1.80 16.57; N17 2.04 3.54 16.58; N20 5.13 5.28 16.56; C126 4.10 3.56 19.59; H127 3.65 4.48 19.96; H128 3.54 2.71 19.98; H129 5.13 3.50 19.94"}, {"state": "the surface after", "formula": "In₄₈B₃N₄₈H₁₇F₉", "forms_relaxed_by_dft": 2, "bonded_neighbours_Å": {"In6": "N17 2.09, N16 2.11, N20 2.11"}, "bader_charges_e": {"In6": 1.45}, "gap_eV": {"r²SCAN+rVV10": 0.0, "HSE06-D3(BJ)": 0.0}, "dipole_e_Å": 1.08, "positions_Å": "In6 4.06 3.54 16.89; N16 5.15 1.76 16.57; N17 1.99 3.54 16.56; N20 5.15 5.32 16.57"}, {"state": "CH₃ in the gas", "formula": "CH₃", "bonded_neighbours_Å": {"C1": "H2 1.08, H4 1.08, H3 1.08"}, "bader_charges_e": {"C1": -0.1}, "moments_muB": {"molecule": 1.0, "C1": 0.82}, "homo_lumo_gap_eV": {"r²SCAN+rVV10": 3.84, "HSE06-D3(BJ)": 4.4}}]}, "run_times": ["relaxations with the learned potential PET-MAD and D3(BJ), 2 runs (125 to 129 atoms): 36 to 37 s each on 8 vCPUs (AMD EPYC).", "r²SCAN+rVV10 relaxation in our DFT code, with the learned potential PET-MAD choosing the steps, 4 runs (125 to 129 atoms): 157 to 831 s each on 16 vCPUs (AMD EPYC 9755, Intel Xeon 6975P-C, Intel Xeon Platinum 8488C).", "r²SCAN+rVV10 single point in our DFT code, with a search for lower electronic states, 4 runs (125 to 129 atoms): 186 to 698 s each on 16 vCPUs (AMD EPYC, AMD EPYC 9755, Intel Xeon).", "rev-vdW-DF2 single point in our DFT code, with a search for lower electronic states, 2 runs (125 to 129 atoms): 409 to 716 s each on 16 vCPUs (Intel Xeon).", "RPBE single point in our DFT code, with a search for lower electronic states, 2 runs (125 to 129 atoms): 162 to 221 s each on 16 vCPUs (AMD EPYC, Intel Xeon).", "HSE06-D3(BJ) single point in our DFT code, with a search for lower electronic states (129 atoms): 1,217 s on 16 vCPUs (AMD EPYC).", "a run of our DFT code that needed more memory (129 atoms): 1,442 s on 16 vCPUs (AMD EPYC).", "ωB97M-V single point in our DFT code, with a search for lower electronic states (129 atoms): 4,291 s on 32 vCPUs (AMD EPYC 9755).", "HSE06-D3(BJ) single point in our DFT code, with a search for lower electronic states (125 atoms): 1,562 s on 32 vCPUs (Intel Xeon).", "r²SCAN+rVV10 relaxation of a molecule in our DFT code, with the learned potential PET-MAD choosing the steps (4 atoms): 54 s on 8 vCPUs (AMD EPYC).", "r²SCAN+rVV10 single point of a molecule in our DFT code, with a search for lower electronic states (4 atoms): 43 s on 8 vCPUs (AMD EPYC).", "rev-vdW-DF2 single point of a molecule in our DFT code, with a search for lower electronic states (4 atoms): 28 s on 8 vCPUs (AMD EPYC).", "RPBE single point of a molecule in our DFT code, with a search for lower electronic states (4 atoms): 18 s on 8 vCPUs (AMD EPYC).", "HSE06-D3(BJ) single point of a molecule in our DFT code, with a search for lower electronic states (4 atoms): 21 s on 8 vCPUs (AMD EPYC).", "ωB97M-V single point of a molecule in our DFT code, with a search for lower electronic states (4 atoms): 45 s on 8 vCPUs (AMD EPYC)."]}